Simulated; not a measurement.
{"material": "amorphous SiO₂/largely crystalline HfO₂ with an oxide layer of 75% Ti and 25% Pr", "family": "dipole layers between amorphous silica and largely crystalline hafnia", "design": {"dopant": "Ti", "codopant": "Pr", "share": 25}, "added_cations_1e14_per_cm2": {"Pr": 1.81, "Ti": 5.44}, "method": "Learned potentials made this structure. NEP89 quenched the two films, and PET-MAD relaxed them, and then, with every mass set to 25 u, melted the middle of the stack at 5000 K, held it at 3200 K for 4.5 ps, cooled it to 1400 K in 9 ps and then to 100 K, and relaxed it. r²SCAN in our DFT code at 500 eV (PAW, Γ point, dipole correction) then relaxed it for up to 12 steps, towards 0.12 eV/Å. Atoms tagged 0 stayed where the potentials put them, and those tagged 2 moved as one body. The undoped stacks' and crystalline oxides' values were calculated beforehand in our DFT code, with the same PAW files. A threshold shift is the vacuum step of a blank, which is the same stack with a layer of HfO₂, less this stack's. The learned potential is poor for open 4f shells, so it melted La in place of Pr, and only the DFT relaxation tells the two apart. There Pr is trivalent, with its 4f electrons held in the core, so their levels are left out of the gap.", "check_against_measurements": "This method missed its check: for six elements, differences between mean shifts were 0.32 V off, where 0.25 was allowed and predicting no change gives 0.44. That supports a large change's direction, and not its size. The other quantities are unchecked. No measured shift was compared for Pr. Measured with Ti alone, in other stacks: about +0.25 V for 1 nm of its oxide (Maeng et al., Applied Physics Letters 96, 082905, 2010).", "limits": "There is no silicon channel, gate metal or fixed charge, and the layer was put at the interface by hand. The potentials have no explicit long-range electrostatics. PET-MAD's energies favour large dipoles more than r²SCAN's do, so it probably exaggerates differences between layers. The slab's free faces can set its gap. The melt's height is fixed by an assumed volume for each oxide, which the added thickness mostly repeats.", "note": "This is one small glass. Its step scatters from glass to glass by 0.6 to 1.2 V, depending on the layer, so only the mean of many is a prediction. A state's shares are as our DFT code divides it among the atoms, and another division would give other shares.", "caution": "Some of these results are doubtful; see the notes after them.", "zero_of_the_shifts": "The blank only adds HfO₂ to HfO₂, which should shift nothing, yet its vacuum step lies 0.26 ± 0.05 V from that of the stack with no layer, for an unknown cause. So the zero of these shifts is unsure by about that much, and those from the blank were mostly more negative than the measured ones. This layer's mean shift is negative from the blank and positive from the stack with no layer, so the calculation doesn't show which way it moves a threshold.", "threshold_shift_of_all_cells_V": {"mean": -0.144, "standard_error": 0.068, "cells": 127, "mean_from_the_stack_with_no_layer": 0.122}, "r2SCAN": {"vacuum_step_hafnia_less_silica_eV": -1.378, "slab_gap_eV": 3.432, "highest_filled_state_shares": {"O": 0.95, "Si": 0.0, "Hf": 0.04, "Ti": 0.0, "Pr": 0.0}, "lowest_empty_state_shares": {"O": 0.19, "Si": 0.01, "Hf": 0.02, "Ti": 0.78, "Pr": 0.01}, "threshold_shift_V": -0.267, "largest_force_left_eV_per_angstrom": 0.112, "dopants": {"Pr": {"effective_coordination_number": 5.36, "oxygen_bond_angstrom": 2.428, "share_of_its_oxygens_on_Si": 0.17, "share_of_its_oxygens_on_Hf": 0.92}, "Ti": {"effective_coordination_number": 3.91, "oxygen_bond_angstrom": 1.832, "share_of_its_oxygens_on_Si": 0.33, "share_of_its_oxygens_on_Hf": 0.52}}, "Si_O_Si_bridges": 41, "oxygens_on_one_Si": 14, "O_O_bonds": 0}, "structure_from_the_learned_potentials": {"cell_angstrom": [10.5, 10.5, 29.0], "elements": "O O O O O O Si Si Si O O O Si O Si Si Si Si O O O O O Si O O O Si O O Si O O O Si O O O Si O O Si O O O O O Si Si O Si O O O O O Si O O Si O Si O Si Si Si O O Si O O O O Hf Hf O Hf Hf O O Hf O O O Hf O O O O O O O Hf O Hf O O O O O Hf Hf O O O Hf Hf Hf O Hf O Hf O O O Hf O Hf O O O O O Hf O O O O O Hf O O Hf O Hf O O O Hf O O Hf Hf O O O Ti Pr Ti Ti O O O O Ti O O O O O O Ti O Pr O Ti O", "tags": "11001100000011010001100001110101101101101100000100001011100001010101011112222112122221212122212121222122211211112112121221211112221211111111221211111111111111111111111", "positions_angstrom": [[10.201, 5.561, 12.442], [3.483, 5.416, 10.685], [2.245, 6.961, 5.873], [9.739, 0.756, 5.087], [9.736, 1.403, 9.569], [7.824, 10.109, 9.136], [4.377, 3.445, 6.655], [8.325, 4.834, 6.435], [2.793, 5.748, 6.802], [3.972, 4.904, 6.022], [1.731, 2.239, 8.725], [9.006, 8.667, 5.414], [2.325, 9.495, 13.123], [5.364, 8.662, 12.552], [6.05, 4.673, 8.663], [9.125, 8.733, 16.843], [5.438, 9.182, 6.491], [8.047, 7.608, 6.212], [8.058, 1.578, 6.858], [1.139, 1.767, 11.325], [4.089, 7.942, 10.27], [2.16, 9.079, 7.624], [0.265, 2.458, 6.663], [9.608, 6.411, 8.446], [4.755, 3.789, 8.215], [7.178, 3.771, 9.411], [3.372, 3.741, 12.853], [9.245, 10.378, 9.901], [3.973, 8.956, 5.816], [8.075, 4.416, 11.709], [6.451, 1.424, 6.735], [5.751, 10.065, 15.747], [5.47, 3.712, 11.233], [10.213, 9.863, 7.294], [9.565, 4.941, 11.114], [10.429, 3.797, 10.319], [1.187, 9.284, 5.216], [5.625, 6.043, 9.36], [0.615, 1.371, 12.816], [9.506, 5.06, 7.548], [9.334, 6.099, 9.999], [4.296, 4.612, 11.86], [5.422, 9.258, 8.134], [1.712, 4.614, 7.273], [3.032, 2.526, 6.541], [6.487, 8.022, 6.085], [5.645, 2.652, 6.023], [4.068, 6.502, 9.584], [9.346, 2.083, 5.997], [3.34, 6.514, 8.114], [2.411, 8.58, 6.088], [6.914, 4.845, 7.282], [3.654, 1.82, 19.301], [8.411, 7.38, 7.82], [0.115, 9.476, 9.665], [8.916, 9.981, 11.429], [0.535, 2.317, 9.933], [0.404, 7.352, 8.217], [8.251, 6.157, 5.498], [1.647, 2.975, 7.296], [6.047, 0.08, 5.932], [4.516, 9.159, 11.256], [5.942, 1.275, 8.268], [7.029, 3.39, 10.948], [10.173, 9.781, 5.673], [6.208, 10.355, 9.055], [8.738, 3.546, 5.513], [5.464, 10.228, 10.48], [0.667, 8.96, 8.238], [7.224, 7.077, 14.13], [3.118, 9.818, 11.731], [1.577, 2.107, 13.846], [8.703, 7.144, 19.708], [2.066, 4.453, 22.381], [9.063, 4.446, 22.387], [0.314, 0.311, 22.089], [0.319, 7.036, 23.482], [6.637, 5.044, 14.036], [4.3, 9.223, 18.069], [7.317, 5.562, 22.102], [7.388, 8.894, 19.582], [7.317, 0.313, 22.096], [5.568, 5.892, 23.913], [0.298, 3.033, 21.898], [3.815, 1.783, 23.482], [4.842, 1.289, 12.868], [2.064, 0.643, 23.899], [8.341, 2.32, 16.477], [5.563, 3.081, 23.867], [5.669, 4.401, 20.178], [2.074, 8.336, 23.845], [3.833, 8.285, 21.894], [0.31, 1.784, 23.481], [5.873, 2.156, 17.377], [3.824, 7.038, 23.482], [0.654, 2.089, 18.956], [9.07, 8.333, 23.859], [0.846, 10.227, 12.949], [2.07, 5.896, 23.905], [2.058, 3.083, 23.848], [5.57, 9.698, 22.378], [0.233, 3.957, 19.361], [9.066, 0.638, 23.907], [3.819, 0.313, 22.087], [5.574, 8.334, 23.857], [4.173, 8.248, 19.706], [3.66, 9.413, 16.198], [5.569, 4.447, 22.39], [5.602, 9.727, 20.326], [7.37, 5.62, 19.6], [8.94, 10.061, 15.962], [0.064, 8.07, 19.829], [5.561, 0.638, 23.905], [7.3, 0.355, 18.69], [1.982, 4.285, 20.278], [7.313, 1.784, 23.489], [3.677, 4.23, 17.615], [9.065, 9.697, 22.38], [2.005, 9.42, 20.041], [9.072, 5.891, 23.911], [3.823, 3.034, 21.901], [4.67, 7.891, 15.04], [3.821, 5.56, 22.097], [0.766, 6.718, 17.005], [2.397, 7.676, 16.452], [2.346, 0.205, 17.028], [8.97, 4.407, 20.22], [9.057, 3.081, 23.865], [7.311, 3.031, 21.904], [2.068, 9.702, 22.374], [0.694, 6.329, 19.004], [0.316, 5.559, 22.096], [3.747, 4.645, 19.512], [0.842, 5.859, 15.138], [7.251, 0.565, 16.735], [3.413, 6.508, 19.307], [9.183, 9.557, 20.278], [10.468, 8.662, 17.847], [2.107, 0.738, 18.847], [9.487, 7.306, 16.126], [0.313, 8.284, 21.896], [7.322, 7.038, 23.489], [9.686, 6.464, 14.15], [7.323, 8.282, 21.899], [10.29, 4.499, 17.424], [6.045, 7.237, 19.581], [4.87, 3.404, 16.547], [3.108, 6.236, 14.468], [8.668, 4.037, 16.628], [9.152, 10.012, 13.19], [9.565, 1.409, 13.218], [2.198, 7.933, 13.391], [8.524, 4.89, 14.954], [5.055, 5.66, 12.863], [6.113, 8.597, 14.2], [7.315, 10.278, 13.666], [7.481, 4.809, 17.81], [6.707, 2.999, 13.877], [5.457, 4.868, 15.558], [7.284, 1.865, 11.351], [7.71, 8.612, 17.602], [3.39, 2.02, 13.769], [3.089, 10.332, 14.312], [5.823, 1.709, 19.81], [3.883, 2.464, 15.399], [6.597, 1.439, 13.004], [9.61, 8.338, 13.611]]}, "structure_after_r2SCAN": {"cell_angstrom": [10.5, 10.5, 29.0], "elements": "O O O O O O Si Si Si O O O Si O Si Si Si Si O O O O O Si O O O Si O O Si O O O Si O O O Si O O Si O O O O O Si Si O Si O O O O O Si O O Si O Si O Si Si Si O O Si O O O O Hf Hf O Hf Hf O O Hf O O O Hf O O O O O O O Hf O Hf O O O O O Hf Hf O O O Hf Hf Hf O Hf O Hf O O O Hf O Hf O O O O O Hf O O O O O Hf O O Hf O Hf O O O Hf O O Hf Hf O O O Ti Pr Ti Ti O O O O Ti O O O O O O Ti O Pr O Ti O", "tags": "11001100000011010001100001110101101101101100000100001011100001010101011112222112122221212122212121222122211211112112121221211112221211111111221211111111111111111111111", "positions_angstrom": [[10.354, 5.571, 12.423], [3.561, 5.454, 10.744], [2.245, 6.961, 5.873], [9.739, 0.756, 5.087], [9.771, 1.404, 9.598], [7.836, 10.12, 9.149], [4.377, 3.445, 6.655], [8.325, 4.834, 6.435], [2.793, 5.748, 6.802], [3.972, 4.904, 6.022], [1.731, 2.239, 8.725], [9.006, 8.667, 5.414], [2.472, 9.528, 13.255], [5.496, 8.664, 12.5], [6.05, 4.673, 8.663], [9.366, 8.81, 16.902], [5.438, 9.182, 6.491], [8.047, 7.608, 6.212], [8.058, 1.578, 6.858], [1.225, 1.775, 11.336], [4.102, 7.972, 10.268], [2.16, 9.079, 7.624], [0.265, 2.458, 6.663], [9.608, 6.411, 8.446], [4.755, 3.789, 8.215], [7.191, 3.806, 9.439], [3.51, 3.838, 12.973], [9.263, 10.386, 9.905], [3.973, 8.956, 5.816], [8.136, 4.485, 11.749], [6.451, 1.424, 6.735], [5.955, 10.471, 15.898], [5.54, 3.76, 11.308], [10.213, 9.863, 7.294], [9.645, 4.963, 11.127], [10.457, 3.788, 10.337], [1.187, 9.284, 5.216], [5.635, 6.059, 9.336], [0.765, 1.413, 12.856], [9.506, 5.06, 7.548], [9.37, 6.103, 10.006], [4.398, 4.7, 11.94], [5.422, 9.258, 8.134], [1.712, 4.614, 7.273], [3.032, 2.526, 6.541], [6.487, 8.022, 6.085], [5.645, 2.652, 6.023], [4.085, 6.521, 9.589], [9.346, 2.083, 5.997], [3.34, 6.514, 8.114], [2.411, 8.58, 6.088], [6.914, 4.845, 7.282], [4.087, 2.234, 19.427], [8.411, 7.38, 7.82], [0.126, 9.478, 9.663], [8.964, 9.996, 11.441], [0.574, 2.312, 9.958], [0.404, 7.352, 8.217], [8.251, 6.157, 5.498], [1.647, 2.975, 7.296], [6.047, 0.08, 5.932], [4.575, 9.171, 11.261], [5.942, 1.275, 8.268], [7.085, 3.444, 10.983], [10.173, 9.781, 5.673], [6.217, 10.358, 9.048], [8.738, 3.546, 5.513], [5.477, 10.265, 10.471], [0.667, 8.96, 8.238], [7.323, 7.184, 14.039], [3.226, 9.838, 11.837], [1.726, 2.152, 13.883], [9.097, 7.319, 19.896], [2.418, 4.667, 22.456], [9.415, 4.661, 22.462], [0.666, 0.526, 22.165], [0.671, 7.25, 23.558], [6.933, 5.148, 13.969], [4.655, 9.178, 18.148], [7.669, 5.776, 22.178], [7.741, 9.056, 19.655], [7.669, 0.527, 22.172], [5.92, 6.107, 23.989], [0.65, 3.247, 21.974], [4.167, 1.998, 23.558], [4.996, 1.362, 12.973], [2.416, 0.858, 23.975], [8.701, 2.619, 16.528], [5.915, 3.295, 23.942], [6.073, 4.523, 20.231], [2.426, 8.55, 23.921], [4.185, 8.5, 21.969], [0.662, 1.999, 23.557], [6.236, 2.462, 17.51], [4.176, 7.253, 23.557], [1.082, 2.382, 19.028], [9.422, 8.548, 23.935], [0.989, 10.269, 13.033], [2.422, 6.111, 23.981], [2.41, 3.297, 23.924], [5.921, 9.912, 22.453], [0.604, 4.245, 19.44], [9.418, 0.852, 23.982], [4.171, 0.527, 22.163], [5.926, 8.549, 23.932], [4.578, 8.248, 19.806], [4.045, 9.656, 16.334], [5.921, 4.662, 22.465], [5.961, 9.946, 20.386], [7.756, 5.811, 19.675], [9.092, 10.156, 16.064], [0.425, 8.325, 19.901], [5.913, 0.852, 23.98], [7.656, 0.472, 18.635], [2.342, 4.516, 20.365], [7.665, 1.999, 23.564], [3.993, 4.415, 17.596], [9.417, 9.912, 22.455], [2.29, 9.718, 20.142], [9.424, 6.105, 23.986], [4.175, 3.248, 21.976], [4.981, 8.147, 15.145], [4.173, 5.774, 22.173], [1.101, 6.918, 17.088], [2.722, 7.857, 16.54], [2.828, 0.49, 17.244], [9.322, 4.58, 20.294], [9.409, 3.296, 23.94], [7.663, 3.245, 21.979], [2.419, 9.916, 22.449], [1.095, 6.574, 19.101], [0.668, 5.773, 22.172], [4.129, 4.549, 19.559], [1.254, 5.937, 15.242], [7.549, 0.89, 16.736], [3.92, 6.491, 19.401], [9.515, 9.781, 20.343], [10.73, 8.8, 17.884], [2.533, 1.05, 19.026], [9.849, 7.468, 16.082], [0.665, 8.498, 21.972], [7.674, 7.252, 23.564], [10.19, 6.528, 14.166], [7.675, 8.497, 21.974], [10.652, 4.763, 17.497], [6.436, 7.392, 19.765], [5.172, 3.576, 16.552], [3.518, 6.404, 14.685], [9.039, 4.334, 16.658], [9.331, 10.03, 13.175], [9.703, 1.434, 13.223], [2.326, 7.962, 13.526], [8.826, 5.122, 14.926], [5.228, 5.733, 12.9], [6.344, 8.694, 14.101], [7.494, 10.32, 13.718], [7.867, 5.081, 17.847], [6.946, 3.059, 13.963], [5.758, 5.018, 15.518], [7.371, 1.931, 11.409], [8.044, 8.497, 17.749], [3.555, 2.119, 13.868], [3.228, 10.395, 14.422], [6.341, 1.893, 19.905], [4.132, 2.583, 15.472], [6.758, 1.505, 13.094], [9.788, 8.361, 13.573]]}, "notes_on_the_results": {"known_limit": "Where our DFT code holds a lanthanide's 4f shell in the core, it uses pslibrary's PAW files with an added f projector. That projector was set by agreement with VASP, so a repeat in VASP isn't wholly independent. "}, "run_times": ["melt and quench of 2 cells with the learned potential PET-MAD, 64 runs (167 atoms): 2,218 to 6,392 s each on 4 vCPUs (AMD EPYC, Intel Xeon).", "r²SCAN relaxation in our DFT code, 128 runs (167 atoms): 130 to 1,013 s each on 16 vCPUs (AMD EPYC, Intel Xeon).", "HSE06 single point in our DFT code, 4 runs (167 atoms): 500 to 757 s each on 16 vCPUs (AMD EPYC)."]}